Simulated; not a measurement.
{"fragment": "HCO", "formula": "CHO", "covered_by": "CO*, 8 in the cell, or 7.1 a nm²", "face": "Mo(110)", "about": "Part of a network of reactions for the thermal atomic layer deposition of Mo on itself. The slab was cut from the crystal at rev-vdW-DF2's lattice (a = 3.149 Å), and is 6.7 Å thick, with its lowest 50% of atoms held. In rev-vdW-DF2's tests of this slab with Cl, CO and an adatom, a finer k-mesh than the energies' moved an energy of adsorption by up to 0.03 eV (1.5%), a wider cell (where the site was the same) by 0.02 eV (0.8%), and more held layers by 0.02 eV (0.9%), where the percentages are of those energies' mean size. ", "method": "Plane-wave PAW DFT in our DFT code. rev-vdW-DF2 made the structures and vibrations, from starts that learned potentials proposed, and r²SCAN+rVV10, optB88-vdW and RPBE are single points on those structures. optB88-vdW is close kin to rev-vdW-DF2, so their agreement shows little. RPBE has no dispersion, so it binds large fragments too weakly, to the slab and to each other. A star marks what is adsorbed. Energies are electronic, with no zero-point energy unless they say so. PET-MAD ran with D3 dispersion. The slab is Mo64, with its lowest 32 atoms held, in a cell of 1.12 nm² by 22.5 Å, with a dipole correction. Its k-mesh is 2×2 shifted for structures and 3×3 for energies, which are extrapolated from a Gaussian smearing of 0.2 eV. Each energy had a search for lower electronic states. rev-vdW-DF2's also tested for a magnet, and the other methods have spin only where it found one. In a bond or a structure the slab's atoms are marked (s) and the layer's (l), and z is from the slab's highest atom under the layer alone. Atoms count as bonded within 1.22 times the sum of their covalent radii plus 0.1 Å, and hollows of different stacking aren't told apart. Wavenumbers are with the slab held still, so by the reduced mass the stretch of a bond to one of its atoms is too low, by up to about half where that atom is much the lighter. The layer is held still too, so the stretch of a heavy atom's bond to one of its light atoms can be several times too low. The layer's copies are spectators, and whatever the equation names is added to them. Every structure has that same count, which stay whole on the slab but are arranged anew, and its energy is taken against the layer alone, as its own search arranged it, which needn't be the lowest way. What is added can squeeze the spectators into the rest of a small cell, which can cost more than on a wide face at this coverage. Only a metal atom that is added, bare or in a complex, may bond to spectators, and not if one of its ligands is their like. Any other bond to one counts as another species, and so as another step. Whether such a layer would form, or last at a process's temperature, isn't tested here.", "the_layer_alone_in_rev-vdW-DF2": {"copies_by_their_bonds": {"C to 3 Mo": 8}}, "known_errors": ["Against 9 binding energies of H, O and small molecules on Ru, Rh and Ir, derived from measurements, the mean absolute error was 0.33 eV (29% of the mean size) in rev-vdW-DF2, 0.49 (43%) in r²SCAN+rVV10, 0.33 (29%) in optB88-vdW and 0.29 (25%) in RPBE. In rev-vdW-DF2, all of them were too strong. RPBE's error is mostly that of NH₃ and two alkanes, which it binds too weakly or not at all. In rev-vdW-DF2, 7 differences between them of over 0.2 eV (0.61 on average) were 25% off, and 100% had the right sign. So rev-vdW-DF2 missed our pass mark (0.2 eV and 25%, with differences under 50% off and 85% right in sign). Trends between faces are barely tested. No measured case had a halogen, a precursor or a large ligand, or was on Mo or a compound.", "That check is of clean faces. Among spectators only two values were checked, water's binding among O on Ru and CO's barrier to burning among O on Rh (with 0.44 of a layer, against the measured 0.5), and the mean absolute error was 0.18 eV (20% of the mean size) in rev-vdW-DF2, 0.33 (37%) in r²SCAN+rVV10, 0.18 (21%) in optB88-vdW and 0.27 (30%) in RPBE. These are too few for a pass.", "A lower arrangement may exist. A fragment that is no step's reactant has seldom had such a start.", "Of 161 random states and tops on covered faces, a search twice as long from another seed found one lower by over 0.1 eV for 29 (18%), by 1.12 eV at most, and only a higher one for 25. It found one for 1 of the 2 that had none.", "In 14 random cases with no spin in the narrower cells, VASP's r²SCAN+rVV10 gave the saddles' heights over their two ends within 0.008 eV of this program's on average (1.0% of their mean size), and 0.04 eV at worst."], "search": "The learned potential PET-MAD relaxed 72 starts, and then 32 changes to the lowest. Some were set aside, as it bonded to a spectator (12 starts); it broke up (2 starts). Another learned potential relaxed the lowest again. DFT relaxed 5 of the proposed structures.", "reaction": "CH4(g) + H2O(g) → HCO* + 2.5 H2(g)", "its_energy_eV": {"covered": {"rev-vdW-DF2": 0.7, "r²SCAN+rVV10": 0.6, "optB88-vdW": 0.61, "RPBE": 1.76, "range": "1.16 eV, 126% of their mean size (0.10 eV without RPBE)", "signs": "agree"}, "clean": {"rev-vdW-DF2": 0.19, "r²SCAN+rVV10": 0.25, "optB88-vdW": 0.16, "RPBE": 0.96}}, "rise_from_the_clean_face_eV": {"rev-vdW-DF2": 0.51, "r²SCAN+rVV10": 0.35, "optB88-vdW": 0.45, "RPBE": 0.8, "range": "0.45 eV, 85% of their mean size (0.16 eV without RPBE)", "signs": "agree"}, "in_rev-vdW-DF2": {"bonded": "C to 3 Mo; O to 3 Mo", "bonded_on_the_clean_face": "C to 3 Mo; O to 2 Mo", "bonds_to_the_slab_Å": {"C1–Mo(s)": [2.16, 2.29, 2.29], "O3–Mo(s)": [2.1, 2.25, 2.29]}, "own_bonds_Å": {"C1–H2": 1.1, "C1–O3": 1.4}, "bader_charge_e": -1.06, "bader_charges_e": {"C1": -0.1, "H2": 0.11, "O3": -1.07}, "work_function_eV": {"the_layer_alone": 6.35, "with_it": 6.01}, "wavenumbers_cm-1": "233 285 308 364 517 804 907 1211 2968", "to_the_nearest_spectators_Å": ["C1–C(l) 3.15", "O3–C(l) 3.17", "C1–C(l) 3.22"], "structure_Å": "C1 0.00 0.00 1.36; H2 0.25 -0.20 2.41; O3 -1.16 0.78 1.29; Mo(s) -1.53 -1.04 0.00; Mo(s) 1.25 -0.87 -0.17; Mo(s) 0.44 1.78 -0.01; Mo(s) -2.39 1.64 -0.19; C(l) -2.14 -2.30 1.42; C(l) -4.28 1.13 1.74; C(l) 3.17 -0.40 1.75"}, "run_times": ["a search for a fragment's layers with the learned potential PET-MAD (104 atoms): 2,762 s on 16 vCPUs (AMD EPYC).", "anneals by molecular dynamics, and relaxations with a learned potential, and not DFT (80 atoms): 121 s on one shared H100.", "relaxations with a learned potential, and not DFT, 2 runs (80 to 83 atoms): 1 s each on one shared H100.", "rev-vdW-DF2 relaxation of a slab in our DFT code, 10 runs (80 to 83 atoms): 62 to 418 s each on 16 vCPUs (AMD EPYC, Intel Xeon).", "rev-vdW-DF2 single point on a slab in our DFT code, with a search for lower electronic states, 4 runs (80 to 83 atoms): 67 to 619 s each on 16 vCPUs (AMD EPYC, Intel Xeon).", "a search for a fragment's poses with the learned potential PET-MAD (67 atoms): 72 s on 16 vCPUs (AMD EPYC).", "a search for a fragment's poses among spectators with the learned potential PET-MAD (83 atoms): 302 s on 16 vCPUs (Intel Xeon).", "r²SCAN+rVV10 single point on a slab in our DFT code, with a search for lower electronic states, 2 runs (80 to 83 atoms): 118 to 139 s each on 16 vCPUs (AMD EPYC).", "optB88-vdW single point on a slab in our DFT code, with a search for lower electronic states, 2 runs (80 to 83 atoms): 43 to 118 s each on 16 vCPUs (AMD EPYC, Intel Xeon).", "RPBE single point on a slab in our DFT code, with a search for lower electronic states, 2 runs (80 to 83 atoms): 37 to 78 s each on 16 vCPUs (AMD EPYC, Intel Xeon).", "rev-vdW-DF2 force constants of an adsorbate by finite differences in our DFT code (83 atoms): 675 s on 16 vCPUs (Intel Xeon)."]}